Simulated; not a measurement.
{"formula": "PdInBi3", "space_group": "C2/m", "property": "relaxed structure and formation energy", "method": {"name": "r²SCAN+rVV10", "program": "dft"}, "notes": ["A learned potential took the relaxation's first steps, and DFT finished it. No distortion of lower symmetry was looked for, except any that an order of spins or orbitals brings, so the crystal may be unstable against one.", "The values with spin–orbit coupling rest on a further run, with no atom moved. All the others leave it out. In our tests on four compounds of Pb, formation energies lay 0.12 eV per atom below measured enthalpies on average without the coupling, and 0.03 below with it.", "The hull is built from a list of measured and predicted phases of these elements, in the same method. Most of those were relaxed by a learned potential and then loosely by DFT, which in a few left the potential's cell as it was.", "In our tests the cohesive energies of 22 transition metals missed by 0.4 eV per atom on average, and a compound carries its elements' errors in proportion.", "Without spin–orbit coupling, which lowers free atoms of Tl, Pb, Bi and Po, the cohesive energy is too high.", "The states at the Fermi level are averaged over about 0.1 eV.", "A label such as Bi1 counts that element's sites, in the structure's order.", "The formation energy is relative to fcc Pd (ferromagnetic in r²SCAN+rVV10, unlike the real metal; the moments lower that metal by about 10 meV per Pd atom), fcc In and rhombohedral Bi.", "Our list of phases has no other structure of this formula, so none was compared."], "values": {"formation_energy_eV_per_atom": -0.077, "energy_above_hull_meV_per_atom": 156, "cohesive_energy_eV_per_atom": 3.02, "band_gap_eV": 0.0, "states_at_fermi_level_per_eV_per_atom": 0.37, "unenhanced_sommerfeld_coefficient_mJ_per_K2_per_mol_of_atoms": 0.87, "density_g_per_cm3": 10.32, "volume_Å3_per_atom": 27.3, "magnetic_order": "none", "formation_energy_with_spin_orbit_eV_per_atom": -0.044, "band_gap_with_spin_orbit_eV": 0.0, "states_at_fermi_level_with_spin_orbit_per_eV_per_atom": 0.44, "dimensions_of_bonding": 3, "is_polar": false, "nearest_neighbours_Å": {"Pd–In": 2.7, "Pd–Bi": 2.85}, "neighbours": {"Pd": "2 In at 2.70 and 2.82 Å and 6 Bi (3 at 2.85, 1 at 3.02 and 2 at 3.04 Å)", "In": "2 Pd at 2.70 and 2.82 Å, 1 In at 2.98 Å and 5 Bi (2 at 3.18, 1 at 3.25 and 2 at 3.42 Å)", "Bi1": "2 Pd at 2.85 and 3.02 Å, 1 In at 3.25 Å and 2 Bi at 3.35 Å", "Bi2": "2 Pd at 2.85 and 3.04 Å, 2 In at 3.18 and 3.42 Å and 2 Bi at 3.32 and 3.35 Å"}, "lowest_mixture_of_other_formulas": [{"formula": "Bi", "share_of_atoms": 0.6}, {"formula": "PdIn", "space_group": "Pm-3m", "share_of_atoms": 0.4, "formation_energy_eV_per_atom": -0.585, "structure_is_from": "the Materials Project"}], "energy_above_that_mixture_meV_per_atom": 156}, "structure": {"cell": {"a": 11.083, "b": 9.072, "c": 6.99, "beta": 129.01}, "sites": [["Pd", "4i", 0.2502, 0, 0.1261], ["In", "4i", 0.0569, 0, 0.258], ["Bi", "4i", 0.4332, 0, 0.677], ["Bi", "8j", 0.2017, 0.1982, 0.7319]], "relaxed_in": "r²SCAN+rVV10", "before_relaxation": {"source": "a calculated one from the Alexandria database", "space_group": "C2/m", "cell": {"a": 11.139, "b": 9.157, "c": 7.11, "beta": 128.28}, "sites": [["Pd", "4i", 0.2496, 0, 0.124], ["In", "4i", 0.0578, 0, 0.2596], ["Bi", "4i", 0.4328, 0, 0.6741], ["Bi", "8j", 0.2026, 0.1976, 0.7369]]}}, "notes_on_the_results": {"notes": ["No moments survive from a start with parallel spins."], "on_the_method": {"known_error": "On compounds with a large volume per atom in our tests, it missed measured formation enthalpies by 0.06 eV per atom and volumes by 1.7% on average. Its competing phases and elements may have used any of our builds. Put on one zero, their energies agreed within 0.13 meV per atom in nine of ten, but about one magnetic run in fifty ended in another state."}}, "run_times": {"relaxation_and_ground_state": ["The learned potential PET-MAD, first guess at the structure, which DFT may not use (10 atoms): 16 s on 4 vCPUs (AMD EPYC).", "r²SCAN+rVV10 single point, 2 runs (10 atoms): 20 s (5×5×5 k-mesh, light settings) and 23 s (32 k-points, spin-polarised) on 4 vCPUs (Intel Xeon).", "r²SCAN+rVV10 single point, 2 runs (10 atoms): 19 s (5×5×5 k-mesh, spin-polarised, light settings) and 21 s (320 k-points) on 16 vCPUs (Intel Xeon).", "r²SCAN+rVV10 relaxation, 2 runs (10 atoms): 20 s (150 k-points, 6 steps) and 30 s (320 k-points, 5 steps) on 16 vCPUs (Intel Xeon).", "r²SCAN+rVV10 single point with band energies (10 atoms, 180 k-points, bands at 258 k-points): 25 s on 16 vCPUs (Intel Xeon).", "r²SCAN+rVV10 single point with density of states (10 atoms, 75 k-points, 600-point k-mesh for the density of states): 16 s on 16 vCPUs (Intel Xeon).", "r²SCAN+rVV10+SOC single point with density of states (10 atoms, 75 k-points, 600-point k-mesh for the density of states): 64 s on 16 vCPUs (Intel Xeon).", "Together these used 56 vCPU-minutes."]}}